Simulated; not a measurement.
{"property": "capture of carriers at a defect's level", "host": "Hf₀.₅Zr₀.₅O₂ in hafnia's polar orthorhombic form, with Hf and Zr in alternate (001) planes", "formula": "HfZrO4", "space_group": "Pc", "defect": "Si on a site of Hf next to Ta on a site of Hf", "symbol": "Si_Hf–Ta_Hf", "level": "(+2/+1)", "method": "Every value is calculated by DFT, and not measured, in our plane-wave PAW DFT code. Each is under its method's name: the screened hybrid HSE06; DD-r²SCAN, which is r²SCAN with a share of 1/ε∞ = 0.205 of unscreened exact exchange; the middle-range hybrid HISS; or plain r²SCAN, whose gap is too narrow. The cell has 144 sites, on r²SCAN's lattice, with one mean-value k-point and smooth cutoffs centred on 510 eV (HSE06 and HISS) and 540 eV (DD-r²SCAN and r²SCAN). Each charge's start came from a search of many sites, shapes and spins in r²SCAN and HSE06, on an earlier build. HSE06 relaxed those starts. To find two states that a downhill path joins, one charge's structure is then given the other charge and relaxed. Each method relaxed both states at those spins, and followed each along the line through the minima, with closed shells kept unpolarised. Lower electronic states were searched for at both minima's structures, and not at the other points. The points take a looser SCF tolerance than the default, which moved a test's energy by under 0.2 meV. Where the carrier leaves its orbital on the defect, the difference of the two curves is extended as a straight line. Levels have Kumagai and Oba's correction (Phys. Rev. B 89, 195205), and count from that method's own band edges. The ions beyond the cell are added, as a second vibration that a point charge displaces, to the relaxation energies, Huang–Rhys factors, light, barriers and cross-sections. Cross-sections follow Alkauskas, Yan and Van de Walle (Phys. Rev. B 90, 075202), on each method's anharmonic curves. All take HSE06's electron–phonon coupling with the bands within 26 meV of the edge, uncorrected for the cell's charge, and a point charge's Sommerfeld factor at HSE06's harmonic mean mass. That analysis is by our own code. There is no spin–orbit coupling, dispersion term, vibrational entropy or narrowing of the gap by vibrations.", "lab_check": {"result": "This kind missed most of the marks that were set before it was compared with measurements. Only its levels passed. The figures are HSE06's, mostly for Si, Ge and GaN, and no gate oxide or silicon nitride was checked.", "levels": "Passed in HSE06 and DD-r²SCAN, and missed in the other two. 55 of 57 were found, and missed by 0.13 eV on average (10% of the gap), and by up to 0.67. DD-r²SCAN's missed by 0.13, HISS's by 0.18 and r²SCAN's by 0.28. Differences within a host missed by 0.14 eV, which is 90% of their mean size, though those over 0.2 eV had the right sign in 93% of pairs. The only three in oxides (Ga₂O₃ and ZnO) were all about 0.4 eV too shallow (34 to 71% of their depth). HSE06's gaps of GaN and AlN are 8% too narrow, and the other hybrids' 5 to 16% too wide. Oxides' gaps may be further off.", "relaxation_energies": "Missed. 20 were too large by 0.17 eV on average (53% of the measured mean), as an offset and not a factor, and the other hybrids' were larger still. In GaN about 0.07 eV of that comes from how the measured ones are defined. Changes within a host were good to 28%, and those over 0.1 eV had the right sign in 96% of pairs. Ten phonon energies were 37% too low, largely as they leave out the ions beyond the cell.", "light": "Missed. All 16 energies were too low, by 0.45 eV on average (17%; DD-r²SCAN's missed by 12% and HISS's by 11%) and by up to 1.3 in ZnO, though changes over 0.2 eV within a host all had the right sign. Ten widths in GaN were within 11% on average, but their order was unreliable.", "cross_sections": "Missed badly. 30 of 44 got a value. The 16 that release under three times their relaxation energy were off by a median factor of 10, and by up to 10⁵. The other 14 were off by a median factor of about 6,000, and by up to 10¹⁰ or more, nearly all too low, as were all 7 at attractive centres.", "barriers": "Missed. The cross-sections' own had a value for only 11, which missed by 0.02 eV on average, or as much as their size. Of the 16 classical barriers on the curves, 8 were under 0.1 eV, and the rest were 0.12 to 2.3 eV. So a high barrier or a small cross-section here doesn't show that the real capture is slow."}, "known_error": "A random sample, of 69 levels of 25 defects, was repeated in HSE06 in a cell about twice as large, at one k-point. In gaps over 2 eV the levels moved by 0.3% of the gap on average, the relaxation energies by 1.5% of their mean and the barriers by 5% of theirs. In narrower gaps those were 1.3%, 7% and 27%, the last mostly in a few cases. Cross-sections typically moved under twofold, but at worst by over 10⁵ (in Ge). By the later, fuller set of those repeats, about one in nine distances between the minima, and one in seven Huang–Rhys factors, moved by 10% or more. Searching 26 crossings in all coordinates changed their barriers by about 20% of their mean, and lowered 5 by over 0.1 eV. In a small cell, VASP's HSE06 repeated 172 sums of the two relaxation energies to 0.3% of their mean in the wider gaps, and to 0.5% in the narrower. In one more it ended in another electronic state, and was 55% higher. A barrier that rests on an extended curve is rough. Searching 61 defects again, with three times the random moves, found a lower state at 7 of their 183 stable charges (4%).", "definitions": "Q is the mass-weighted distance along the straight line from the higher charge's minimum (x = 0) to the lower's (x = 1). A charge's relaxation energy is its energy at the other's structure above its own minimum. Its phonon energy is from the cell's curvature along Q about that minimum, and its Huang–Rhys factor counts the phonons in its relaxation. A barrier on the curves is the least classical energy at which the two states meet, with the carrier at its band's edge. Tunnelling or a crossing off the line can make a real activation energy far lower, and a repulsive centre's field adds to it. Marcus's is (released − λ)²/4λ, for the mean relaxation energy λ, where the two are within twofold. A capture is inverted if it releases more than the final charge's relaxation energy. Light's energies are vertical ones, between the level and that band's edge. They're given where they lie in the gap and both charges keep the carrier on the defect, and don't show that it glows. A width is at half height, for a Gaussian. It takes one vibration along the line for all those in the cell, and so is narrower than they would give wherever soft and stiff ones both take part. A cross-section is for direct capture by many phonons alone, into one final structure, and is the coefficient over √(3kT/m), with the density-of-states mass. It leaves out capture through excited or hydrogen-like states, other vibrations, Auger capture and light, so a real one can be far larger. The carrier is taken to be in its band, though many oxides trap holes by themselves. A host's atom between the sites, with an empty site beside it, has sometimes just swung aside by about 1 Å, with its bonds whole. A small v is a vacancy.", "notes_with_values_in_HSE06_unless_they_name_another_method": ["In this host HSE06 traps a hole with no defect, about 0.35 eV from its band's edge. So a defect binds one only by as much as its level is deeper than that.", "Some of these results are doubtful; see the notes after them."], "band_gap_eV": {"HSE06": 5.62, "DD-r²SCAN": 6.33, "HISS": 6.49, "r²SCAN": 4.47}, "level_above_valence_band_eV": {"HSE06": 0.88, "DD-r²SCAN": 1.25, "HISS": 1.36, "r²SCAN": 0.18}, "distance_between_the_minima_u½Å": {"HSE06": 4.38, "DD-r²SCAN": 4.48, "HISS": 4.58, "r²SCAN": 3.9}, "longest_move_of_an_atom_Å": {"HSE06": 0.39, "DD-r²SCAN": 0.41, "HISS": 0.43, "r²SCAN": 0.35}, "part_of_each_relaxation_energy_from_ions_beyond_the_cell_eV": 0.29, "states": [{"charge": 2, "net_spin_μB": 1, "structure_in_HSE06": "One Si lies 0.41 Å from a 7-fold site of Hf, with 6 O at 1.77 to 1.86 Å. One Ta lies on a 7-fold site of Hf, with 7 O at 1.91 to 2.28 Å. Those two atoms are 3.72 Å apart.", "relaxation_is_a_rough_one_from_an_extended_curve_in": "HSE06, DD-r²SCAN, HISS and r²SCAN", "relaxation_energy_eV": {"HSE06": 1.52, "DD-r²SCAN": 1.66, "HISS": 1.91, "r²SCAN": 1.21}, "phonon_energy_meV": {"HSE06": 31, "DD-r²SCAN": 33, "HISS": 34, "r²SCAN": 30}, "Huang_Rhys_factor": {"HSE06": 43.0, "DD-r²SCAN": 45.0, "HISS": 51.0, "r²SCAN": 34.0}}, {"charge": 1, "net_spin_μB": 0, "structure_in_HSE06": "One Si lies on a 7-fold site of Hf, with 5 O at 1.71 to 1.89 Å. One Ta lies on a 7-fold site of Hf, with 7 O at 1.90 to 2.30 Å. Those two atoms are 3.78 Å apart.", "relaxation_energy_eV": {"HSE06": 1.82, "DD-r²SCAN": 1.85, "HISS": 1.93, "r²SCAN": 1.56}, "phonon_energy_meV": {"HSE06": 29, "DD-r²SCAN": 30, "HISS": 30, "r²SCAN": 29}, "Huang_Rhys_factor": {"HSE06": 56.0, "DD-r²SCAN": 56.0, "HISS": 58.0, "r²SCAN": 47.0}}], "electron_capture": {"reaction": "Si_Hf–Ta_Hf(+2) + e⁻ → Si_Hf–Ta_Hf(+1)", "centre": "attractive", "energy_released_eV": {"HSE06": 4.74, "DD-r²SCAN": 5.08, "HISS": 5.13, "r²SCAN": 4.28}, "barrier_on_the_curves_eV": {"DD-r²SCAN": "over 2.5", "HISS": "over 2.5"}, "Marcus's_barrier_eV": {"HSE06": 1.41, "DD-r²SCAN": 1.57, "HISS": 1.35, "r²SCAN": 1.52}, "emitted_light_eV": {"HSE06": 2.92, "DD-r²SCAN": 3.23, "HISS": 3.21, "r²SCAN": 2.72}, "its_width_at_0_K_eV": {"HSE06": 0.56, "DD-r²SCAN": 0.55, "HISS": 0.56, "r²SCAN": 0.55}, "doubts_on_the_cross_section": "An attractive centre often captures much faster through its hydrogen-like states.", "direct_multiphonon_cross_section_at_300_K_cm²": {"HSE06": "under 1e-24", "DD-r²SCAN": "under 1e-24", "HISS": "under 1e-24", "r²SCAN": "under 1e-24"}, "in_HSE06": {"coupling_eV_per_u½Å": 0.011, "coupling_taken_at": "Si_Hf–Ta_Hf(+2)", "Sommerfeld_factor_at_300_K": 18.0}}, "hole_capture": {"reaction": "Si_Hf–Ta_Hf(+1) + h⁺ → Si_Hf–Ta_Hf(+2)", "centre": "repulsive", "energy_released_eV": {"HSE06": 0.88, "DD-r²SCAN": 1.25, "HISS": 1.36, "r²SCAN": 0.18}, "barrier_rests_on_an_extended_curve_in": "HSE06, DD-r²SCAN, HISS and r²SCAN", "barrier_on_the_curves_eV": {"DD-r²SCAN": 0.04, "HISS": 0.05}, "Marcus's_barrier_eV": {"HSE06": 0.09, "DD-r²SCAN": 0.04, "HISS": 0.04, "r²SCAN": 0.26}, "absorbed_light_that_frees_the_carrier_eV": {"HSE06": 2.7, "DD-r²SCAN": 3.11, "HISS": 3.29, "r²SCAN": 1.75}, "direct_multiphonon_cross_section_at_300_K_cm²": {"HSE06": 2.5e-17, "DD-r²SCAN": 2.3e-16, "HISS": 1.2e-16, "r²SCAN": 3.1e-20}, "its_range_among_the_hybrids_in_decades": 1.0, "in_HSE06": {"coupling_eV_per_u½Å": 0.028, "coupling_taken_at": "Si_Hf–Ta_Hf(+2)", "Sommerfeld_factor_at_300_K": 0.016, "coefficient_at_300_K_cm³_per_s": 1.8e-10, "cross_section_cm²": {"150 K": 1.8e-18, "450 K": 8.3e-17}, "its_activation_energy_near_300_K_eV": 0.09}}, "agreement_between_methods": {"the_level_lies": {"in the gap's lower half": "HSE06, DD-r²SCAN, HISS and r²SCAN"}, "the_lower_barrier_on_the_curves_is": {"the hole's": "HSE06, DD-r²SCAN, HISS and r²SCAN"}, "the_electron's_capture_is": {"inverted": "HSE06, DD-r²SCAN, HISS and r²SCAN"}, "the_hole's_capture_is": {"not inverted": "HSE06, DD-r²SCAN, HISS and r²SCAN"}, "range_of_λ_among_the_hybrids_as_percent_of_its_mean": 14}, "atoms_in_HSE06": {"orbital_that_takes_the_carrier": "By Löwdin's projections at x = 0.5 and one k-point, which can make like atoms differ, it has 57% on O1 (mostly p) and 24% on O6 (mostly p), and 2% on the half of the atoms that is furthest from the defect.", "bonds_and_near_distances_that_change_most_Å_from_+2_to_+1": ["O4–Si1 1.825 → 2.354", "O1–Hf2 2.729 → 2.259", "O1–O6 2.22 → 2.53", "Hf1–O5 2.501 → 2.809", "Zr3–O1 2.501 → 2.296", "Zr1–O4 2.328 → 2.181", "Zr2–O6 2.252 → 2.152"], "columns": "atom | place at x = 0, in Å from the defect's middle | move to x = 1, in Å | moments at x = 0 and 1, in μB | Bader charges likewise", "nearest_atoms": ["Si1 | 1.46 1.14 0.15 | -0.18 0.28 -0.19 | 0.01 0.00 | 3.29 3.27", "Ta1 | -1.46 -1.14 -0.15 | -0.03 0.01 0.00 | 0.00 0.00 | 3.12 3.11", "O1 | 0.56 2.36 -0.76 | -0.26 0.25 -0.02 | 0.67 0.00 | -1.04 -1.54", "O2 | 1.66 2.14 1.63 | -0.01 0.02 -0.12 | 0.00 0.00 | -1.48 -1.51", "O3 | 0.07 0.22 0.85 | -0.05 0.09 -0.03 | 0.00 0.00 | -1.47 -1.46", "O4 | 2.50 -0.02 1.11 | 0.03 -0.14 0.06 | 0.00 0.00 | -1.47 -1.36", "O5 | 1.96 0.04 -1.24 | -0.18 0.19 -0.03 | 0.00 0.00 | -1.48 -1.49", "O6 | 2.77 2.19 -0.66 | 0.04 0.04 -0.06 | 0.24 0.00 | -1.32 -1.46", "O7 | -0.71 -0.07 -1.54 | -0.06 -0.02 -0.02 | 0.01 0.00 | -1.26 -1.26", "O8 | -2.35 -2.70 -0.82 | 0.00 0.00 0.00 | 0.00 0.00 | -1.32 -1.32", "O9 | -2.66 -0.11 1.10 | -0.04 -0.01 0.01 | 0.00 0.00 | -1.35 -1.36", "O10 | -0.94 -2.07 1.60 | 0.01 0.02 -0.01 | 0.00 0.00 | -1.35 -1.35", "O11 | 0.21 -2.19 -0.81 | 0.00 0.02 0.01 | 0.00 0.00 | -1.34 -1.35", "O12 | -3.15 -0.15 -1.33 | -0.04 -0.01 0.01 | 0.00 0.00 | -1.35 -1.35", "Zr1 | 0.87 -1.11 2.36 | 0.02 0.05 -0.07 | 0.00 0.00 | 2.75 2.75", "Hf1 | 3.81 -1.19 -0.08 | 0.04 -0.03 0.06 | 0.00 0.00 | 2.78 2.77", "Zr2 | 3.41 1.22 -2.59 | -0.02 0.03 0.04 | 0.00 0.00 | 2.75 2.74", "O13 | -0.91 -2.20 -3.45 | 0.01 0.00 0.01 | 0.00 0.00 | -1.35 -1.35", "O14 | -2.27 2.22 -0.85 | -0.12 -0.01 -0.01 | 0.03 0.00 | -1.37 -1.37", "Zr3 | 0.88 3.90 -2.71 | -0.03 -0.03 0.08 | 0.00 0.00 | 2.75 2.75", "Hf2 | -1.56 3.92 -0.03 | 0.10 -0.09 -0.05 | 0.01 0.00 | 2.77 2.79"]}, "curves_in_HSE06": {"columns": "x | Q in u½Å | the cell's energy in eV above its own minimum, of Si_Hf–Ta_Hf(+2) | of Si_Hf–Ta_Hf(+1). Brackets mark a point that the curve leaves out, as one charge's electrons are changing their state there or before it, and a dash one that wasn't obtained.", "points": ["-0.78 | -3.42 | 2.673 | 6.578", "-0.63 | -2.74 | 1.460 | 4.915", "-0.45 | -1.98 | 0.645 | 3.578", "-0.29 | -1.27 | 0.231 | 2.667", "0.00 | 0.00 | 0.000 | 1.531", "0.25 | 1.10 | 0.113 | 0.874", "0.50 | 2.19 | 0.387 | 0.409", "0.75 | 3.29 | 0.751 | 0.111", "1.00 | 4.38 | (1.043) | 0.000", "1.29 | 5.65 | (1.231) | 0.182", "1.51 | 6.62 | (1.672) | 0.637", "1.73 | 7.58 | – | 1.440", "1.94 | 8.49 | – | 2.648"]}, "host_crystal": {"primitive_cell_Å": ["0.0000 5.0511 0.0000", "-0.0077 0.0000 5.0781", "5.2654 0.0000 -0.0080"], "supercell_matrix": [[-2, 1, -1], [1, -2, -1], [-1, -2, 1]], "nearest_image_Å": 12.5, "means_over_directions_in_r²SCAN": {"optical_permittivity": 4.88, "static_permittivity": 23.6, "mean_longitudinal_optical_phonon_meV": 83}, "masses_of_one_band_and_valley_in_HSE06": {"electron": {"density_of_states": 1.8, "harmonic_mean": 1.8}, "hole": {"density_of_states": 2.5, "harmonic_mean": 1.7}}}, "notes_on_the_results": {"notes_with_values_in_HSE06_unless_they_name_another_method": ["The search for starts, in HSE06 or r²SCAN, met a state well under its own lowest Si_Hf–Ta_Hf(+2), at this charge or another, in which the host had rearranged further or another defect had formed. That state wasn't taken as a start.", "This Si_Hf–Ta_Hf(+1) lies 0.09 eV above the lowest that was found at that charge, and so is metastable. The level between the two charges' lowest states is at 0.79 eV from the valence band's edge."]}, "run_times": ["HSE06 relaxation and search for lower electronic states in our DFT code, 4 runs (144 atoms): 30 to 42 s each on one H100.", "HSE06 in our DFT code: both charges' relaxations, the points of both curves, and the searches for lower electronic states (144 atoms): 228 s on one H100.", "HSE06 relaxation of the perfect supercell, and band edges in the primitive cell, in our DFT code (144 atoms): 24 s on one H200.", "HSE06 electron–phonon couplings with the band edges in our DFT code (144 atoms): 178 s on one H100.", "DD-r²SCAN in our DFT code: both charges' relaxations, the points of both curves, and the searches for lower electronic states (144 atoms): 306 s on one H100.", "DD-r²SCAN relaxation of the perfect supercell, and band edges in the primitive cell, in our DFT code (144 atoms): 24 s on one H200.", "HISS in our DFT code: both charges' relaxations, the points of both curves, and the searches for lower electronic states (144 atoms): 313 s on one H100.", "HISS relaxation of the perfect supercell, and band edges in the primitive cell, in our DFT code (144 atoms): 34 s on one H200.", "r²SCAN in our DFT code: both charges' relaxations, the points of both curves, and the searches for lower electronic states (144 atoms): 919 s on 32 vCPUs (Intel Xeon 6975P-C).", "r²SCAN relaxation of the perfect supercell, and band edges in the primitive cell, in our DFT code (144 atoms): 17 s on 32 vCPUs (AMD EPYC)."]}